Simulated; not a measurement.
{"formula": "Cu2CdGeTe3S", "space_group": "Cm", "property": "point defect", "of": {"defect": "Mg on Cu's site"}, "method": {"name": "r²SCAN+rVV10 supercell at one k-point, searched from several starting structures in PBEsol, corrected for its size, and set against HSE06's band edges", "program": "VASP 6.6.1, with our DFT code for the band edges and the permittivity, and pydefect 0.10.1 for the correction", "known_error": "Twenty donors' levels were 0.15 eV from measured ones on average, but the seven deeper than 0.1 eV were 0.4 off and the worst 1.4; formation energies were 0.5 eV off for Schottky and Frenkel pairs, nearly all in halides, and a like calculation of neutral oxygen vacancies was 0.8 eV off."}, "notes": ["Only the nearest neighbours are listed, so longer bonds may be left out.", "The remaining notes are on the crystal's structure and ground state.", "The ground state's two gaps alone don't show whether spin–orbit coupling has inverted the bands.", "r²SCAN+rVV10 puts Cu's and Ag's filled d levels too high, so such a compound's gap is typically 0.6 to 1.1 eV too narrow, and can close."], "caution": "Some of these results are doubtful; see the notes after them.", "structure": {"cell": {"a": 8.445, "b": 8.477, "c": 7.086, "beta": 125.56}, "sites": [["Cu", "4b", 0, 0.2242, 0], ["Cd", "2a", 0.4713, 0, 0.4572], ["Ge", "2a", 0.0076, 0, 0.4664], ["Te", "2a", 0.6253, 0, 0.1921], ["Te", "4b", 0.1309, 0.2377, 0.7524], ["S", "2a", 0.0962, 0, 0.2144]], "relaxed_in": "r²SCAN+rVV10", "starting_structure": "a calculated one from the Open Quantum Materials Database"}, "values": {"host_band_gap_eV": 0.76, "stable_charges": [1, 0], "transition_levels": [{"charges": "+1/0", "above_valence_band_eV": 0.74, "below_conduction_band_eV": 0.02, "kind": "shallow donor"}], "formation_energy_with_fermi_level_at_valence_band_top_eV": {"+1": 0.72, "0": 1.46}, "formation_energy_with_fermi_level_in_mid_gap_eV": 1.09, "growth_for_these_energies": {"favours_the_defect": "most", "chemical_potentials_from_elements_at_0_K_eV": {"Mg": -2.69, "Cu": -0.19}, "in_equilibrium_with": ["the phases into which the crystal would decompose, in its place", "solid GeTe from Alexandria", "solid Cu₅Ge₂S₇ (structure by analogy)", "solid Cu₃GeTe₄ (structure by analogy)", "solid MgS from the Materials Project"]}}, "ground_state": {"method": "r²SCAN+rVV10", "program": "our DFT code", "energy_above_hull_meV_per_atom": 34, "magnetic_order": "none"}, "notes_on_the_results": {"notes": ["Charges from +1 to −1 were calculated, in a supercell of 48 atoms whose images lie 11.0 Å apart. There, at one mean-value k-point, away from Γ, VASP relaxed ten defect structures with PBEsol, and then, with r²SCAN+rVV10, the best at each charge that the defect held. A relaxation stops, often at its first step in the second functional, once it is predicted to gain under 4 meV more in the first or 8 meV in the second, and that gain is counted. One that runs out of steps may have up to 50 meV left. The size correction (after Kumagai and Oba) uses a static permittivity of 12.4 to 13.9 by axis, from our DFT code's perturbation theory with r²SCAN. That functional gives this crystal a direct gap of only 0.28 eV, so the permittivity is a rough one, from a coarse k-mesh that avoids the points of high symmetry.", "Aligned by the mean electrostatic potential, HSE06's valence-band top lies 0.43 eV below r²SCAN+rVV10's, and its conduction-band bottom 0.12 eV above r²SCAN+rVV10's, whose gap is 0.21 eV with the supercell's settings. These values leave out spin–orbit coupling, which narrows the ground state's gap by 0.08 eV. Unless it is said below, a deep level stays put while those edges move, so its depth changes by that edge's shift.", "The level (+1/0) is shallow: no deeper state of its electron was found by a search that began in PBEsol, and a hydrogen-like model with a calculated band mass of 0.23 free-electron masses binds it by roughly 0.018 eV.", "At a charge of +1, it has 1 S at 2.42 Å and 3 Te at 2.72 to 2.78 Å, where Cu had 1 S at 2.27 Å and 3 Te at 2.56 to 2.60 Å.", "These energies put the crystal 34 meV per atom above its competing phases of other formulas, so it is taken as level with them, which narrows the chemical potentials' range or fixes them.", "At a charge of −1 the extra electrons spread widely from each of the search's usual starting structures that settled in PBEsol, whose conduction band lies too low. So four distorted starting structures were relaxed again at a k-point where that band lies 0.17 eV higher. None gave a settled structure with those electrons localised in the gap. A DX centre isn't ruled out."]}, "run_times": {"this_property": ["Our DFT code, r²SCAN single point, 2 runs (8 atoms): 8 s (48 k-points) and 20 s (200 k-points) on 4 vCPUs (AMD EPYC).", "Our DFT code, r²SCAN single point with band energies (8 atoms, 120 k-points, bands at 172 k-points): 15 s on 16 vCPUs (AMD EPYC).", "Our DFT code, r²SCAN single point with band energies, 2 runs (8 atoms): 13 s (120 k-points, bands at 10 k-points) and 16 s (100 k-points, bands at 4 k-points) on 4 vCPUs.", "Our DFT code, HSE06 single point with band energies, 2 runs (8 atoms, 75 k-points): 62 s (bands at 3 k-points) and 2.4 min (bands at 5 k-points) on 16 vCPUs.", "Our DFT code, HSE06 single point (8 atoms, 75 k-points): 70 s on 16 vCPUs (AMD EPYC).", "Our DFT code, r²SCAN DFPT permittivity and Born charges with their ground state (8 atoms, 45 k-points): 10 min on 4 vCPUs (Intel Xeon 6975P-C).", "Our DFT code, r²SCAN DFPT Γ-point phonons with their ground state (8 atoms, 45 k-points): 47 min on 4 vCPUs (Intel Xeon 6975P-C).", "pydefect, finite-size charge corrections, 9 runs: 2 s each on 4 vCPUs (AMD EPYC), summing to 18 s.", "Its runs, timed or not, include those on the perfect crystal, and any on an element, but not those behind its hull of competing phases."]}}